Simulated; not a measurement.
{"formula": "NaLi3SiO4", "space_group": "I4_1/a", "property": "relaxed structure and formation energy", "method": {"name": "r²SCAN", "program": "dft", "known_error": "On oxides and halides in our tests, it missed measured formation enthalpies by 0.07 eV per atom and volumes by 1% on average. Its competing phases and elements may have used any of our builds. Put on one zero, their energies agreed within 0.13 meV per atom in nine of ten, but about one magnetic run in fifty ended in another state."}, "notes": ["A learned potential took the relaxation's first steps, and DFT finished it. No distortion of lower symmetry was looked for, except any that an order of spins or orbitals brings, so the crystal may be unstable against one.", "The hull is built from a list of measured and predicted phases of these elements, in the same method. Most of those were relaxed by a learned potential and then loosely by DFT, which in a few left the potential's cell as it was.", "A label such as Li1 counts that element's sites, in the structure's order.", "The formation energy is relative to bcc Na, bcc Li, diamond Si and O₂ molecules.", "Our list of phases has no other structure of this formula, so none was compared.", "The gap in r²SCAN is typically 20 to 30% too narrow, by our tests."], "structure": {"origin_choice": 2, "cell": {"a": 10.731, "c": 12.571}, "sites": [["Na", "16f", 0.2214, 0.0136, 0.4046], ["Li", "16f", 0.0003, 0.385, 0.3212], ["Li", "16f", 0.0201, 0.092, 0.056], ["Li", "16f", 0.03, 0.0895, 0.5632], ["Si", "16f", 0.0383, 0.0691, 0.8054], ["O", "16f", 0.0397, 0.3982, 0.9138], ["O", "16f", 0.0519, 0.4234, 0.7009], ["O", "16f", 0.0829, 0.4235, 0.1834], ["O", "16f", 0.0951, 0.4138, 0.453]], "relaxed_in": "r²SCAN", "before_relaxation": {"source": "a measured one from the Crystallography Open Database", "space_group": "I4_1/a", "origin_choice": 2, "cell": {"a": 10.784, "c": 12.633}, "sites": [["Na", "16f", 0.2215, 0.0142, 0.4056], ["Li", "16f", 0.002, 0.3839, 0.3222], ["Li", "16f", 0.021, 0.0934, 0.0557], ["Li", "16f", 0.0307, 0.092, 0.564], ["Si", "16f", 0.0385, 0.0687, 0.8054], ["O", "16f", 0.0375, 0.3977, 0.9124], ["O", "16f", 0.0507, 0.423, 0.7024], ["O", "16f", 0.0811, 0.4239, 0.1832], ["O", "16f", 0.0971, 0.412, 0.4538]]}}, "values": {"formation_energy_eV_per_atom": -2.512, "energy_above_hull_meV_per_atom": 0, "cohesive_energy_eV_per_atom": 4.94, "band_gap_eV": 5.44, "gap_is_direct": false, "least_direct_gap_eV": 5.47, "density_g_per_cm3": 2.49, "volume_Å3_per_atom": 10.05, "magnetic_order": "none", "dimensions_of_bonding": 3, "is_polar": false, "nearest_neighbours_Å": {"Si–O": 1.63, "Li–O": 1.84, "Na–O": 2.41}, "neighbours": {"Na": "7 O at 2.41 to 3.03 Å, 5 Li at 2.82 to 2.98 Å and 3 Si (1 at 3.00, 1 at 3.02 and 1 at 3.10 Å) [3 more O at 3.47 to 3.56 Å]", "Li1": "5 O (4 at 1.90 to 2.15 and 1 at 2.46 Å)", "Li2 and Li3": "4 O at 1.84 to 2.12 Å [LiO₄, with angles of 80 to 126°]", "Si": "4 O (2 at 1.63 and 2 at 1.64 Å) [SiO₄ tetrahedron, angles 106 to 114°]", "O1": "1 Si at 1.64 Å, 4 Li (2 at 1.90, 1 at 2.12 and 1 at 2.46 Å) and 1 Na at 2.41 Å", "O2 and O4": "1 Si at 1.63 Å, 3 Li at 1.93 to 2.15 Å and 2 Na at 2.45 to 2.74 Å", "O3": "1 Si at 1.64 Å, 3 Li (1 at 1.84, 1 at 1.95 and 1 at 1.99 Å) and 2 Na at 2.47 and 3.03 Å"}, "shortest_distances_of_other_pairs_Å": {"Li–Li": 2.46, "Li–Si": 2.53, "Na–Na": 3.18, "Si–Si": 3.97}, "lowest_mixture_of_other_formulas": [{"formula": "Li4SiO4", "space_group": "P-1", "share_of_atoms": 0.75, "formation_energy_eV_per_atom": -2.551, "structure_is_from": "the Materials Project"}, {"formula": "Na4SiO4", "space_group": "P-1", "share_of_atoms": 0.25, "formation_energy_eV_per_atom": -2.278, "structure_is_from": "the Materials Project"}], "energy_above_that_mixture_meV_per_atom": -29}, "measured": ["Measured at 293 K: a = 10.784 Å and c = 12.633 Å (Nowitzki and Hoppe, Revue de Chimie Minerale 23, 217, 1986; COD 1518159). The relaxed volume is 1.5% smaller. In the measured cell, the relaxed fractional coordinates put every atom within 0.04 Å of its measured place.", "Measured: volume 10.20 Å³/atom (293 K, diffraction)."], "notes_on_the_results": {"notes": ["Through its 7 O, Na shares faces with 2 Na, edges with 6 Li and 3 Si, and corners with 10 Li and 1 Si. Through its 5 O, Li1 shares edges with 2 Na, 3 Li and 2 Si, and corners with 4 Na, 6 Li (Li–O–Li 98 to 155°) and 1 Si. Through its 4 O, Li2 shares edges with 1 Na, 2 Li and 1 Si, and corners with 4 Na, 6 Li (Li–O–Li 98 to 149°) and 2 Si. Through its 4 O, Li3 shares edges with 3 Na and 2 Li, and corners with 2 Na, 4 Li (Li–O–Li 98 to 155°) and 4 Si. Through its 4 O, Si shares edges with 3 Na and 3 Li, and corners with 1 Na and 7 Li.", "The relaxed crystal is itself among the listed phases, one from the Materials Project, and the Materials Project or the COD lists a sample in its space group.", "No moments survive from a start with parallel spins.", "The band gap is indirect, from a point near k = (0, 0, 0.58) to Γ. At their nearest, the two edges' k-points lie 0.29 Å⁻¹ apart. The least direct gap lies at Γ. Here k is in the reciprocal axes of the conventional cell."]}, "run_times": {"relaxation_and_ground_state": ["The learned potential PET-MAD, first guess at the structure, which DFT may not use (72 atoms): 13 s on 4 vCPUs (Intel Xeon).", "r²SCAN single point, 2 runs (72 atoms): 10 s (16 k-points, spin-polarised) and 14 s (4×4×4 k-mesh) on 16 vCPUs (AMD EPYC).", "r²SCAN relaxation (72 atoms, 16 k-points, 4 steps): 12 s on 16 vCPUs (AMD EPYC).", "r²SCAN single point with band energies, 2 runs (72 atoms, 16 k-points): 16 s (bands at 19 k-points) and 47 s (bands at 29 k-points) on 16 vCPUs.", "Together these used 27 vCPU-minutes."]}}